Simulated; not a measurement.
{"step": "cyclo[CCH2CH2CHCHCH2CH2CH]* → cyclo[CCH2CH2CHCHCH2CHCH]* + H*", "face": "Rh(100)", "about": "Part of a network of reactions for the thermal atomic layer deposition of Rh on itself. The slab was cut from the crystal at rev-vdW-DF2's lattice (a = 3.811 Å), and is 7.6 Å thick, with its lowest 60% of atoms held. In rev-vdW-DF2 its surface energy is 14% above that of the lowest face that was tried, (111). In rev-vdW-DF2's tests of this slab with Cl, CO and an adatom, a finer k-mesh than the energies' moved an energy of adsorption by up to 0.01 eV (0.6%), a wider cell (where the site was the same) by 0.007 eV (0.4%), and more held layers by 0.02 eV (1.1%), where the percentages are of those energies' mean size.", "method": "Plane-wave PAW DFT in our DFT code. rev-vdW-DF2 made the structures and vibrations, from starts that learned potentials proposed, and r²SCAN+rVV10, optB88-vdW and RPBE are single points on those structures. optB88-vdW is close kin to rev-vdW-DF2, so their agreement shows little, and RPBE has no dispersion, so it binds large fragments too weakly. A star marks what is adsorbed. Each fragment is alone in its cell on a clean face, where a film that grows is crowded and rough. Energies are electronic, with no zero-point energy unless they say so. The slab is Rh80, with its lowest 48 atoms held, in a cell of 1.16 nm² by 25 Å, with a dipole correction. Its k-mesh is 2×2 shifted for structures and 3×3 for energies, which are extrapolated from a Gaussian smearing of 0.2 eV. Each energy had a search for lower electronic states. rev-vdW-DF2's also tested for a magnet, and the other methods have spin only where it found one. Wavenumbers are with the slab held still, so by the reduced mass the stretch of a bond to one of its atoms is too low, by up to about half where that atom is much the lighter. Reactants and products are each at their lowest found, and apart, from runs that aren't among those timed here. Atoms count as bonded within 1.22 times the sum of their covalent radii plus 0.1 Å, and hollows of different stacking aren't told apart.", "search": "The learned potential PET-MAD began 18 scans and 40 guesses with the bonds half made, and refined the lowest, which it also tried at 24 other places. Another learned potential climbed from 32 copies of the lowest tops. DFT tried 2 of the lowest paths, and a lower one may exist. Moves between sites and conformers are taken to be faster than the step. One calculator jumped between all these structures, which is the likely cause of any warning on its trajectory's energy.", "known_errors": ["Against 15 barriers of small molecules on Ru, Rh, Ir and NiAl, derived from measurements (three are those of functionals that match molecular beams, one of them RPBE), the mean absolute error was 0.41 eV (46% of the mean size) in rev-vdW-DF2, 0.50 (55%) in r²SCAN+rVV10, 0.35 (39%) in optB88-vdW and 0.16 (18%) in RPBE. On average rev-vdW-DF2 put the 7 from the gas 0.56 eV (77%) too low, the 5 splittings on the surface 0.29 eV (31%) too low and the 3 recombinations 0.28 eV (22%) too high. In rev-vdW-DF2, 29 differences between them of over 0.2 eV (0.87 on average) were 58% off, and 86% had the right sign. So rev-vdW-DF2 missed our pass mark (0.2 eV and 25%, with differences under 50% off and 85% right in sign). RPBE met it. Trends between faces are barely tested. No measured case had a halogen, a precursor or a large ligand, or was on Mo or a silicide.", "A random 162 steps were searched again on PET-MAD alone, about three times as hard and from another seed. In rev-vdW-DF2 its top was over 0.1 eV lower (about 14% of a typical barrier) in 24, and that much higher in 11. Only 10 of the lower ones were converged saddles that lead to the products, and those were at most 0.5 eV lower.", "As a test of the program alone, VASP made r²SCAN+rVV10 single points on the same structures for 1099 steps of smaller fragments without spin. Its barriers differed from our DFT code's by a mean 0.004 eV (0.6% of their mean size), and by at most 0.03."], "outcome": "The top is a saddle that was converged on DFT's forces, with a negative curvature along its mode. DFT relaxations from its two sides gave the structures before and after it. Those could stop at 0.05 eV/Å, so either may be a shelf and no true minimum.", "top_above_the_reactants_eV": {"rev-vdW-DF2": 0.08, "r²SCAN+rVV10": 0.03, "optB88-vdW": 0.16, "RPBE": 0.19, "range": "0.16 eV, 139% of their mean size (0.13 eV without RPBE)"}, "reaction_energy_eV": {"rev-vdW-DF2": -0.59, "r²SCAN+rVV10": -0.67, "optB88-vdW": -0.52, "RPBE": -0.45, "range": "0.22 eV, 39% of their mean size (0.15 eV without RPBE)", "signs": "agree"}, "rates": {"about": "By transition-state theory, at kT/h over the highest in free energy of the top and the two sides, with no tunnelling, diffusion or count of equivalent paths. Where two fragments meet, a constant is per site, and is to be multiplied by both coverages. The adsorbate's atoms vibrate harmonically on a rigid slab, with imaginary modes and those under 50 cm⁻¹ raised to that, which understates the entropy of what is loosely bound.", "°C": [200, 300, 400], "forward": {"rev-vdW-DF2_zero_point_change_to_the_top_eV": -0.11, "rev-vdW-DF2_prefactor_over_the_top_at_300_°C_per_s": "4.1e+12", "log10_rate_constant_per_s": {"rev-vdW-DF2": [12.9, 12.9, 12.9], "r²SCAN+rVV10": [13.0, 13.1, 13.1], "optB88-vdW": [12.0, 12.2, 12.3], "RPBE": [11.7, 11.9, 12.0], "range": [1.3, 1.2, 1.1], "range_without_RPBE": [1.0, 0.9, 0.8]}}, "backward": {"rev-vdW-DF2_zero_point_change_to_the_top_eV": 0.02, "rev-vdW-DF2_prefactor_over_the_top_at_300_°C_per_s": "5.0e+12", "log10_rate_constant_per_s": {"rev-vdW-DF2": [5.4, 6.7, 7.6], "r²SCAN+rVV10": [4.6, 6.1, 7.2], "optB88-vdW": [5.3, 6.6, 7.5], "RPBE": [5.6, 6.9, 7.8], "range": [1.0, 0.8, 0.6], "range_without_RPBE": [0.8, 0.6, 0.4]}}}, "in_rev-vdW-DF2": {"apart": {"cyclo[CCH2CH2CHCHCH2CH2CH]*": "C to 2 Rh (×3); H to 1 Rh; C to 1 Rh", "cyclo[CCH2CH2CHCHCH2CHCH]*": "C to 2 Rh (×3); C to 1 Rh (×2); H to 1 Rh", "H*": "H to 2 Rh"}, "along_the_path": {"before": {"eV_against_the_top_on_the_structures_mesh": -0.02, "parting_C4–H6_Å": 1.23, "bonded": "C to 2 Rh (×2); C to 1 Rh (×3); H to 1 Rh"}, "top": {"eV_against_the_top_on_the_structures_mesh": 0.0, "parting_C4–H6_Å": 1.37, "bonded": "C to 2 Rh (×2); C to 1 Rh (×3); H to 1 Rh (×2)"}, "after": {"eV_against_the_top_on_the_structures_mesh": -0.56, "parting_C4–H6_Å": 2.7, "bonded": "C to 2 Rh (×2); H to 1 Rh (×2); C to 1 Rh (×3); H to 3 Rh"}}, "at_the_top": {"bonds_to_the_slab_Å": {"C1–Rh(s)": [2.01, 2.07], "C2–Rh(s)": [2.14, 2.44], "C4–Rh(s)": [2.23], "H6–Rh(s)": [1.72], "C10–Rh(s)": [2.15], "H11–Rh(s)": [2.01], "C12–Rh(s)": [2.16]}, "own_bonds_Å": {"C1–C2": 1.48, "C2–C4": 1.49, "C4–H6": 1.37, "C4–C7": 1.54, "C7–C10": 1.52, "C10–C12": 1.44, "C12–C14": 1.51, "C1–C17": 1.53, "C14–C17": 1.54}, "bader_charge_e": -0.31, "bader_charges_e": {"C1": -0.18, "C2": -0.15, "C4": -0.06, "C7": 0.07, "C10": -0.13, "C12": -0.09, "C14": 0.05, "C17": 0.03}, "work_function_eV": {"clean": 5.37, "with_it": 4.19}, "d_band_centre_of_the_bonded_atoms_when_clean_eV": -1.69, "largest_move_of_a_slab_atom_Å": 0.37, "wavenumbers_cm-1": "492i 105 106 141 160 229 262 282 355 366 408 434 467 519 558 637 669 716 784 793 839 846 863 903 938 961 977 1013 1023 1085 1094 1112 1141 1148 1185 1191 1210 1253 1259 1276 1303 1319 1372 1410 1411 1431 1636 2571 2707 2858 2893 2915 2918 2938 2955 2969 2994", "structure_Å": "C1 0.00 0.00 1.59; C2 -0.32 -1.43 1.76; H3 0.51 -2.09 2.13; C4 -1.65 -1.80 2.33; H5 -1.61 -2.70 2.95; H6 -2.61 -2.25 1.46; C7 -2.49 -0.68 2.96; H8 -3.47 -1.11 3.24; H9 -2.00 -0.38 3.91; C10 -2.74 0.56 2.11; H11 -3.84 0.76 2.00; C12 -1.96 1.77 2.18; H13 -2.55 2.70 2.06; C14 -0.73 1.94 3.04; H15 -0.25 2.89 2.74; H16 -1.03 2.06 4.10; C17 0.27 0.78 2.88; H18 0.21 0.09 3.74; H19 1.30 1.17 2.87; Rh(s) -1.49 0.71 0.35; Rh(s) 1.18 0.56 0.06; Rh(s) -1.52 -2.13 0.13; Rh(s) 1.24 -2.14 0.03; Rh(s) -4.24 0.59 0.04"}}, "run_times": ["a search for a fragment's poses with the learned potential PET-MAD (99 atoms): 1,165 s on 16 vCPUs (Intel Xeon).", "a search for a step's saddles with the learned potential PET-MAD (99 atoms): 1,360 s on 16 vCPUs (AMD EPYC).", "rev-vdW-DF2 search for a saddle and its ends in our DFT code, with the learned potential PET-MAD choosing the steps (99 atoms): 947 s on 16 vCPUs (AMD EPYC).", "rev-vdW-DF2 relaxation of a slab in our DFT code (80 atoms): 67 s on 16 vCPUs (Intel Xeon).", "rev-vdW-DF2 single point on a slab in our DFT code, with a search for lower electronic states, 3 runs (80 to 99 atoms): 36 to 601 s each on 16 vCPUs (AMD EPYC, Intel Xeon).", "r²SCAN+rVV10 single point on a slab in our DFT code, with a search for lower electronic states, 2 runs (80 to 99 atoms): 157 to 269 s each on 16 vCPUs (AMD EPYC, Intel Xeon).", "optB88-vdW single point on a slab in our DFT code, with a search for lower electronic states, 2 runs (80 to 99 atoms): 103 to 129 s each on 16 vCPUs (Intel Xeon).", "RPBE single point on a slab in our DFT code, with a search for lower electronic states, 2 runs (80 to 99 atoms): 117 to 153 s each on 16 vCPUs (Intel Xeon).", "searches for saddles and their ends with a learned potential, and not DFT (99 atoms): 11 s on one shared H100.", "rev-vdW-DF2 force constants of an adsorbate by finite differences in our DFT code, 4 runs (99 atoms): 499 to 2,333 s each on 16 vCPUs (AMD EPYC, Intel Xeon)."]}